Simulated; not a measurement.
{"formula": "CaIn2O4", "space_group": "Fd-3m", "property": "surface energy and band edges", "of": {"face": "(2 1 0)", "terminations": ["Ca, with O at 0.35 Å beneath it as cut", "O, with In2O2 at 0.17 Å beneath it as cut"]}, "method": {"name": "r²SCAN on a slab", "program": "dft"}, "notes": ["The cut breaks 12.5 In–O (2.20 Å) and 4.2 Ca–O (2.23 Å) bonds per nm², for the two new faces together.", "The slab's two sides differ, so its energy and stress are their means, and any pair of numbers is in the order of the terminations.", "The slab is bare and stoichiometric. A learned potential (PET-OMat) chose its cut.", "The remaining notes are on the crystal's structure and ground state.", "The gap in r²SCAN is typically 20 to 30% too narrow, by our tests."], "caution": "Some of these results are doubtful; see the notes after them.", "structure": {"origin_choice": 2, "cell": {"a": 9.28}, "sites": [["Ca", "8a", 0.125, 0.125, 0.125], ["In", "16d", 0.5, 0.5, 0.5], ["O", "32e", 0.264, 0.264, 0.264]], "relaxed_in": "r²SCAN", "starting_structure": "a calculated one from the Materials Project", "slab": {"atoms": 112, "thickness_A": 16.6, "surface_cell": {"a": 9.28, "b": 11.37, "gamma": 114.1}}}, "values": {"mean_surface_energy_J_per_m2": null, "ionisation_energy_eV": null, "electron_affinity_eV": null}, "ground_state": {"method": "r²SCAN", "program": "dft", "energy_above_hull_meV_per_atom": 16, "magnetic_order": "none"}, "notes_on_the_results": {"notes": ["As cut, the slab has an electric field inside, from a polar cut or from charge that passes between its sides, and it wasn't relaxed. Another termination of this face needn't have one. Such a field tilts a slab's levels, and makes its energy depend on its thickness. So its figures are unreliable, and none is given as a value.", "The remaining notes are on the crystal's structure and ground state.", "The crystal lies 16 meV per atom above another structure of this formula, one built by analogy with a form of SrIn₂O₄, in space group Pnma."], "on_the_method": {"known_error": "None applies, since it gives no value."}}, "run_times": {"this_property": ["The learned potential PET-OMat, first guess at the structure, which DFT may not use (14 atoms): 10 s on 4 vCPUs (Intel Xeon).", "The learned potential PET-OMat, screening and relaxations of candidate slabs, 4 runs (at most 128 atoms): from 76 s (1 face) to 11 min (7 faces) on 16 vCPUs (AMD EPYC), summing to 22 min.", "r²SCAN single point, 18 runs: from 16 s (84 atoms, 2 k-points, cell with vacuum) to 6.4 min (112 atoms, 30 k-points, cell with vacuum) on 16 vCPUs (AMD EPYC), summing to 37 min.", "r²SCAN single point, 5 runs (14 atoms): from 10 s (72 k-points) to 2.5 min (1,080 k-points) on 4 vCPUs (AMD EPYC), summing to 5.5 min.", "r²SCAN single point, 2 runs (28 atoms): 12 s (54 k-points) and 13 s (48 k-points) on 4 vCPUs.", "r²SCAN single point (84 atoms, 8 k-points, cell with vacuum): 4 s on one H100 GPU.", "r²SCAN single point, 3 runs: from 55 s (112 atoms, 9 k-points, cell with vacuum) to 59 s (28 atoms, 117 k-points) on 16 vCPUs, summing to 2.8 min.", "r²SCAN relaxation in a fixed cell, 2 runs (cell with vacuum): 61 s (84 atoms, 6 k-points, 4 steps) and 2.1 min (112 atoms, 4 k-points, 6 steps) on 16 vCPUs.", "r²SCAN relaxation in a fixed cell (84 atoms, 4 k-points, cell with vacuum, 5 steps): 98 s on 4 vCPUs (AMD EPYC 9R45).", "r²SCAN relaxation in a fixed cell, 3 runs (cell with vacuum): from 84 s (140 atoms, 4 k-points, 5 steps) to 2.7 min (168 atoms, 4 k-points, 6 steps) on 16 vCPUs (AMD EPYC), summing to 6.1 min.", "r²SCAN single point with band energies, 3 runs (cell with vacuum): from 3.9 min (140 atoms, 9 k-points, bands at 12 k-points) to 5.9 min (168 atoms, 9 k-points, bands at 14 k-points) on 16 vCPUs (AMD EPYC), summing to 15 min.", "r²SCAN single point with band energies (14 atoms, 4×4×4 k-mesh, bands at 1 k-point): 8 s on 4 vCPUs (AMD EPYC).", "HSE06 single point with band energies (14 atoms, 4×4×4 k-mesh, bands at 1 k-point): 23 s on 16 vCPUs (Intel Xeon).", "HSE06 single point, 3 runs (cell with vacuum): from 82 s (84 atoms, 2 k-points) to 6.6 min (112 atoms, 4 k-points) on 16 vCPUs (AMD EPYC), summing to 10 min.", "Together these used 26 vCPU-hours and 4 s of an H100.", "These runs were for 8 cuts of its faces together."]}}